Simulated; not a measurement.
{"material": "amorphous La₁O₁.₀₉N₀.₂₇ on monolayer MoTe₂", "family": "amorphous insulators on monolayer channels", "design": {"channel": "MoTe2", "host": "La", "guest": "La", "share": 0.5, "nitrogen": 0.2}, "what": "one periodic stack of amorphous La₁O₁.₀₉N₀.₂₇ and monolayer MoTe₂, with two interfaces", "formula": "La53Mo12H8N15O61Te24", "method": "A stack is periodic, with one perfect trigonal prismatic sheet of 12 formula units between the two faces of a film of the insulator. The film was melted and quenched alone by the learned potential PET-MAD, with every mass set to 25 u, and four hydrogens on each face, which extra anions balance (two H₂O in an oxide). Restraints kept it within 21 Å, the anions apart, and each hydrogen on an anion near its face. That potential, with D3's dispersion, laid the sheet on the film and set the stack's height. Then r²SCAN+rVV10 relaxed its atoms for up to about eight steps at Γ, and r²SCAN at one other k-point lined up the sheet and the film's middle by the potentials at their atoms. The insulator's edges are medians over 6 cells of the glass alone, which PET-MAD quenched and r²SCAN relaxed. They are from PBE0 with 1/ε∞ of exact exchange, in one snapshot of PET-MAD's zero-point and 300 K vibrations. The sheet is cut from the 2H crystal, as r²SCAN+rVV10 relaxes that. Its edges are the free sheet's in HSE06, each moved as spin–orbit coupling moves r²SCAN's. The code is our DFT code, but for the crystal, the spin–orbit shifts and the glass's ε∞, which are VASP's.", "check_against_measurements": {"summary": "This method failed its check, against 20 barriers for holes by photoemission on MoS₂ and WS₂ of one or more layers. A change of insulator was 1.31 eV off (root mean square), where 0.5 was allowed and predicting no change gives 1.28. The values were 1.0 eV off, and the worst, one each of TiO₂ and ZnO, 2.5 eV. Three changes of channel on silica were 0.95 eV off, against 0.57. Six conduction edges by internal photoemission were from 0.4 eV too low to 1.4 eV too high. These figures are from before hydrogen was tethered to the anions in the melt. The channel's gap, which the barrier for electrons subtracts, is unchecked, as are the density, the permittivity and the bonds.", "properties": {}}, "caveats": ["The barriers rest on the dipoles of the film's faces, which the potential and the assumed amount of hydrogen set, and the standard errors leave that out. The potential feels no long-range field, and nothing keeps a film unpolarised. So a stack's barriers are for the film's middle, between faces whose own can differ by 2 eV. An insulator that is grown on a sheet may meet it quite differently, and its screening of the sheet's gap isn't included.", "A stack has a gap if r²SCAN gives it over 0.3 eV at its one k-point. The others are averaged in, and the mean is unsound if they are the majority.", "By our own rule, a cell is partly crystallised if its cations' strongest Bragg peak is over half a perfect crystal's. Glassy ones have 0.15 to 0.4 of it, and some lie between.", "The hybrid's gaps of these glasses can miss those of real films by about 2 eV either way. Silica's is 9.9 eV against a measured 8.9 (Afanas'ev and Stesmans, 2000).", "The quick quench leaves defects in some films, such as molecules of water, or silicon with under four anions."], "this_stack": {"electron_barrier_ev": null, "hole_barrier_ev": null, "r2scan_gap_at_one_k_point_ev": 0.064}, "mean_of_all_stacks": {"electron_barrier_ev": null, "hole_barrier_ev": null, "percent_with_a_gap": 0.0}, "partly_crystallised": false, "strongest_bragg_peak_of_the_cations": 0.277, "closest_pair_across_without_hydrogen": {"atoms": "Te–O", "angstrom": 2.88}, "hydrogens_on_no_anion": 0, "oxygens_with_two_or_more_hydrogens": 0, "quench_ps": 15.3, "structure_from_learned_potential": {"lattice_angstrom": [[12.271, 0.0, 0.0], [-6.135, 10.627, 0.0], [0.0, 0.0, 26.75]], "sites_fractional": [["Mo", 0.1802, 0.655, 0.0635], ["Te", 0.845, 0.3226, 0.9982], ["Te", 0.8461, 0.3242, 0.1339], ["Mo", 0.3456, 0.9898, 0.0651], ["Te", 0.0122, 0.6567, 0.9975], ["Te", 0.0158, 0.6577, 0.1312], ["Mo", 0.1826, 0.156, 0.066], ["Te", 0.8489, 0.8242, 0.998], ["Te", 0.8477, 0.8236, 0.1335], ["Mo", 0.345, 0.4885, 0.0648], ["Te", 0.0136, 0.1587, 0.0013], ["Te", 0.0137, 0.157, 0.132], ["Mo", 0.5132, 0.823, 0.0635], ["Te", 0.179, 0.4874, 0.9975], ["Te", 0.1808, 0.4918, 0.1323], ["Mo", 0.5154, 0.3243, 0.0659], ["Te", 0.1791, 0.9899, 0.9974], ["Te", 0.1807, 0.9898, 0.1333], ["Mo", 0.6855, 0.6576, 0.0652], ["Te", 0.348, 0.3218, 0.9989], ["Te", 0.3474, 0.3235, 0.1324], ["Mo", 0.845, 0.9872, 0.0659], ["Te", 0.5167, 0.6548, 0.9986], ["Te", 0.5151, 0.6556, 0.1297], ["Mo", 0.6789, 0.1594, 0.0664], ["Te", 0.3459, 0.8244, 0.9966], ["Te", 0.3471, 0.8203, 0.1297], ["Mo", 0.8465, 0.4893, 0.0653], ["Te", 0.5131, 0.1569, 0.9981], ["Te", 0.5109, 0.1552, 0.1332], ["Mo", 0.0142, 0.8251, 0.0656], ["Te", 0.681, 0.4894, 0.9979], ["Te", 0.6819, 0.4911, 0.1331], ["Mo", 0.0124, 0.3268, 0.0662], ["Te", 0.6809, 0.994, 0.9992], ["Te", 0.6779, 0.9894, 0.1314], ["O", 0.7717, 0.9307, 0.902], ["N", 0.2756, 0.3764, 0.5947], ["N", 0.7365, 0.3582, 0.5187], ["N", 0.9955, 0.5453, 0.4481], ["O", 0.7529, 0.251, 0.8271], ["La", 0.4395, 0.3981, 0.4253], ["La", 0.8178, 0.145, 0.681], ["La", 0.3639, 0.5515, 0.5382], ["N", 0.5414, 0.6169, 0.457], ["O", 0.852, 0.0723, 0.3593], ["La", 0.1698, 0.9929, 0.4111], ["O", 0.4653, 0.8428, 0.3225], ["O", 0.7743, 0.7284, 0.8244], ["O", 0.3113, 0.7114, 0.7788], ["O", 0.3405, 0.8487, 0.6768], ["O", 0.059, 0.2644, 0.2617], ["La", 0.1089, 0.4315, 0.619], ["La", 0.1165, 0.4402, 0.4491], ["La", 0.8915, 0.5716, 0.2578], ["O", 0.5692, 0.647, 0.5733], ["O", 0.6734, 0.4788, 0.2729], ["N", 0.2069, 0.8632, 0.358], ["O", 0.6776, 0.7295, 0.3431], ["N", 0.9734, 0.1019, 0.7176], ["La", 0.959, 0.3506, 0.795], ["O", 0.8212, 0.6638, 0.4987], ["La", 0.2238, 0.2759, 0.3204], ["O", 0.2653, 0.3753, 0.4826], ["O", 0.6325, 0.176, 0.3986], ["La", 0.0635, 0.0963, 0.6432], ["La", 0.153, 0.6671, 0.7143], ["N", 0.0235, 0.4486, 0.8807], ["La", 0.9875, 0.034, 0.8862], ["N", 0.5071, 0.5841, 0.7007], ["O", 0.5456, 0.3582, 0.6057], ["O", 0.0898, 0.3088, 0.3705], ["La", 0.6656, 0.7624, 0.6486], ["La", 0.5281, 0.9784, 0.6236], ["O", 0.1201, 0.0478, 0.312], ["La", 0.9129, 0.266, 0.3182], ["O", 0.8106, 0.9535, 0.4802], ["O", 0.464, 0.1014, 0.3049], ["La", 0.0774, 0.6412, 0.368], ["La", 0.0047, 0.1241, 0.4305], ["La", 0.7173, 0.0699, 0.8681], ["La", 0.2937, 0.0203, 0.705], ["O", 0.3956, 0.7866, 0.5455], ["La", 0.608, 0.2389, 0.7685], ["La", 0.8937, 0.91, 0.3233], ["O", 0.7217, 0.1957, 0.2791], ["La", 0.3404, 0.5408, 0.756], ["O", 0.9494, 0.7653, 0.28], ["La", 0.6329, 0.3024, 0.3233], ["N", 0.21, 0.1784, 0.8701], ["O", 0.3394, 0.1168, 0.7833], ["O", 0.1815, 0.3761, 0.8049], ["La", 0.4632, 0.6896, 0.387], ["O", 0.5078, 0.8644, 0.436], ["La", 0.9491, 0.7593, 0.6552], ["La", 0.6416, 0.5046, 0.541], ["La", 0.4252, 0.9711, 0.3753], ["O", 0.6533, 0.4548, 0.3988], ["N", 0.9473, 0.8944, 0.4032], ["N", 0.4769, 0.5282, 0.8205], ["La", 0.5639, 0.584, 0.2825], ["La", 0.2332, 0.8458, 0.5911], ["La", 0.2716, 0.2298, 0.5375], ["O", 0.1106, 0.6485, 0.2769], ["La", 0.7874, 0.3849, 0.4355], ["La", 0.8279, 0.2177, 0.5475], ["O", 0.8068, 0.3027, 0.7231], ["O", 0.1521, 0.9562, 0.634], ["O", 0.4101, 0.0501, 0.5804], ["La", 0.4952, 0.893, 0.7536], ["O", 0.1597, 0.5368, 0.533], ["La", 0.8219, 0.9197, 0.7658], ["O", 0.1558, 0.836, 0.8585], ["O", 0.6657, 0.9294, 0.704], ["La", 0.5178, 0.1513, 0.51], ["La", 0.423, 0.3843, 0.6599], ["O", 0.0182, 0.9678, 0.8089], ["O", 0.9665, 0.2073, 0.6129], ["La", 0.6093, 0.8367, 0.5192], ["La", 0.1947, 0.6658, 0.8561], ["O", 0.3423, 0.8829, 0.238], ["La", 0.7473, 0.678, 0.4194], ["O", 0.9177, 0.4051, 0.5975], ["O", 0.3474, 0.9904, 0.4559], ["La", 0.1541, 0.1771, 0.7764], ["O", 0.6447, 0.0603, 0.5098], ["O", 0.9016, 0.2392, 0.4571], ["La", 0.2741, 0.7733, 0.4756], ["N", 0.3389, 0.4945, 0.2453], ["O", 0.4612, 0.3098, 0.4997], ["O", 0.1559, 0.4791, 0.7029], ["La", 0.73, 0.3783, 0.642], ["La", 0.9559, 0.5687, 0.5396], ["O", 0.5247, 0.077, 0.7147], ["La", 0.7084, 0.0457, 0.4265], ["La", 0.9829, 0.762, 0.8021], ["O", 0.0314, 0.5868, 0.7916], ["O", 0.606, 0.3843, 0.7159], ["O", 0.1029, 0.796, 0.523], ["La", 0.312, 0.4103, 0.875], ["O", 0.633, 0.8887, 0.8133], ["O", 0.4202, 0.4768, 0.3453], ["O", 0.2522, 0.1923, 0.695], ["O", 0.5603, 0.7887, 0.2433], ["O", 0.488, 0.0092, 0.8373], ["O", 0.8082, 0.5799, 0.6044], ["N", 0.3703, 0.6433, 0.8881], ["O", 0.1024, 0.0708, 0.4948], ["O", 0.8975, 0.8843, 0.6058], ["O", 0.9147, 0.1377, 0.8346], ["O", 0.2555, 0.207, 0.3957], ["La", 0.5549, 0.0037, 0.2563], ["La", 0.1779, 0.9056, 0.2765], ["N", 0.8049, 0.7512, 0.7148], ["La", 0.6056, 0.7254, 0.8694], ["O", 0.6953, 0.1758, 0.6185], ["La", 0.9427, 0.8733, 0.5219], ["O", 0.0829, 0.6635, 0.6311], ["La", 0.3134, 0.6973, 0.2632], ["La", 0.2974, 0.0503, 0.8617], ["O", 0.1051, 0.8307, 0.7303], ["O", 0.876, 0.4434, 0.33], ["N", 0.2526, 0.6348, 0.406], ["O", 0.6652, 0.9197, 0.5973], ["La", 0.6471, 0.5702, 0.7601], ["H", 0.5825, 0.7841, 0.2091], ["H", 0.2439, 0.4318, 0.2453], ["H", 0.0464, 0.2333, 0.2278], ["H", 0.3598, 0.4923, 0.2084], ["H", 0.9443, 0.448, 0.8929], ["H", 0.0354, 0.3928, 0.9057], ["H", 0.3579, 0.6667, 0.9237], ["H", 0.458, 0.93, 0.8549]]}, "structure_after_r2scan": {"lattice_angstrom": [[12.271, 0.0, 0.0], [-6.135, 10.627, 0.0], [0.0, 0.0, 26.75]], "sites_fractional": [["Mo", 0.2017, 0.6468, 0.0647], ["Te", 0.8515, 0.3115, 0.9975], ["Te", 0.8562, 0.317, 0.1373], ["Mo", 0.345, 0.9715, 0.0674], ["Te", 0.0214, 0.6491, 0.0036], ["Te", 0.0231, 0.6477, 0.1278], ["Mo", 0.2007, 0.1492, 0.0672], ["Te", 0.8587, 0.817, 0.9968], ["Te", 0.8577, 0.8158, 0.1378], ["Mo", 0.3408, 0.4701, 0.0666], ["Te", 0.0213, 0.1494, 0.0056], ["Te", 0.0215, 0.1496, 0.1292], ["Mo", 0.5214, 0.8251, 0.0658], ["Te", 0.1893, 0.4801, 0.9952], ["Te", 0.1864, 0.4827, 0.1355], ["Mo", 0.5236, 0.3252, 0.0679], ["Te", 0.1898, 0.9837, 0.9976], ["Te", 0.1903, 0.9832, 0.1369], ["Mo", 0.7086, 0.6495, 0.067], ["Te", 0.3574, 0.3153, 0.9982], ["Te", 0.3556, 0.3166, 0.1365], ["Mo", 0.8428, 0.9672, 0.0671], ["Te", 0.5263, 0.6466, 0.0043], ["Te", 0.5247, 0.6465, 0.1274], ["Mo", 0.6974, 0.1499, 0.0692], ["Te", 0.3564, 0.8183, 0.9967], ["Te", 0.355, 0.8116, 0.1349], ["Mo", 0.8423, 0.468, 0.0661], ["Te", 0.5229, 0.1488, 0.0045], ["Te", 0.52, 0.1473, 0.1323], ["Mo", 0.0233, 0.8294, 0.0674], ["Te", 0.6878, 0.4794, 0.9971], ["Te", 0.691, 0.4812, 0.1366], ["Mo", 0.0215, 0.3297, 0.0666], ["Te", 0.6891, 0.9855, 0.9988], ["Te", 0.6872, 0.9798, 0.1361], ["O", 0.7749, 0.9334, 0.9066], ["N", 0.2848, 0.4139, 0.5946], ["N", 0.725, 0.377, 0.5169], ["N", 0.9655, 0.5388, 0.4397], ["O", 0.7644, 0.2457, 0.8168], ["La", 0.4202, 0.3809, 0.4235], ["La", 0.8045, 0.1316, 0.6744], ["La", 0.3614, 0.5687, 0.5352], ["N", 0.5418, 0.6003, 0.4544], ["O", 0.867, 0.0749, 0.3613], ["La", 0.1704, 0.9889, 0.4337], ["O", 0.504, 0.8845, 0.3361], ["O", 0.7755, 0.7325, 0.8261], ["O", 0.3161, 0.7053, 0.7812], ["O", 0.346, 0.8438, 0.684], ["O", 0.0434, 0.284, 0.2608], ["La", 0.0988, 0.4352, 0.6206], ["La", 0.1121, 0.4606, 0.4399], ["La", 0.8983, 0.5793, 0.2583], ["O", 0.5739, 0.6705, 0.5716], ["O", 0.6743, 0.4968, 0.2672], ["N", 0.2251, 0.8911, 0.3679], ["O", 0.6758, 0.7265, 0.3452], ["N", 0.9628, 0.0992, 0.7157], ["La", 0.9729, 0.3538, 0.7829], ["O", 0.8114, 0.6658, 0.4966], ["La", 0.2062, 0.2825, 0.316], ["O", 0.2404, 0.3753, 0.4817], ["O", 0.6726, 0.1822, 0.3763], ["La", 0.0492, 0.0835, 0.6412], ["La", 0.1605, 0.6728, 0.7143], ["N", 0.0259, 0.4324, 0.8771], ["La", 0.9923, 0.028, 0.885], ["N", 0.5133, 0.5854, 0.7008], ["O", 0.535, 0.347, 0.6006], ["O", 0.0854, 0.3259, 0.3679], ["La", 0.672, 0.7686, 0.6489], ["La", 0.5194, 0.968, 0.6277], ["O", 0.1118, 0.0664, 0.2963], ["La", 0.8905, 0.267, 0.3201], ["O", 0.8157, 0.9844, 0.4848], ["O", 0.4419, 0.0994, 0.3057], ["La", 0.0529, 0.6746, 0.3702], ["La", 0.0191, 0.1496, 0.4308], ["La", 0.731, 0.0799, 0.8664], ["La", 0.2966, 0.0213, 0.6939], ["O", 0.4137, 0.8181, 0.5553], ["La", 0.6189, 0.2451, 0.7615], ["La", 0.9038, 0.9083, 0.3296], ["O", 0.7129, 0.1987, 0.2685], ["La", 0.34, 0.5367, 0.7526], ["O", 0.9692, 0.7618, 0.2973], ["La", 0.6263, 0.3113, 0.314], ["N", 0.214, 0.1757, 0.8728], ["O", 0.3348, 0.1142, 0.7754], ["O", 0.185, 0.3689, 0.8015], ["La", 0.4752, 0.6927, 0.391], ["O", 0.5058, 0.85, 0.4467], ["La", 0.9473, 0.7516, 0.6539], ["La", 0.6293, 0.513, 0.5376], ["La", 0.4407, 0.002, 0.3836], ["O", 0.6237, 0.4164, 0.394], ["N", 0.9484, 0.8752, 0.4092], ["N", 0.4763, 0.5272, 0.819], ["La", 0.5546, 0.5875, 0.2827], ["La", 0.2216, 0.8366, 0.583], ["La", 0.256, 0.2477, 0.5407], ["O", 0.0959, 0.6195, 0.2894], ["La", 0.7662, 0.3563, 0.4353], ["La", 0.8253, 0.1985, 0.5429], ["O", 0.8117, 0.3051, 0.7121], ["O", 0.137, 0.9411, 0.6315], ["O", 0.3887, 0.04, 0.6013], ["La", 0.4959, 0.8954, 0.7576], ["O", 0.1797, 0.5905, 0.5206], ["La", 0.8225, 0.9202, 0.7669], ["O", 0.1547, 0.8215, 0.8571], ["O", 0.6615, 0.9199, 0.706], ["La", 0.5201, 0.1729, 0.5322], ["La", 0.4256, 0.3882, 0.6572], ["O", 0.0336, 0.9662, 0.8083], ["O", 0.9693, 0.2098, 0.6114], ["La", 0.6151, 0.8543, 0.5233], ["La", 0.1918, 0.654, 0.8554], ["O", 0.3316, 0.863, 0.2495], ["La", 0.7438, 0.6478, 0.4145], ["O", 0.9195, 0.4021, 0.5834], ["O", 0.3638, 0.0118, 0.4668], ["La", 0.1531, 0.1712, 0.7713], ["O", 0.643, 0.0926, 0.495], ["O", 0.9028, 0.2515, 0.4541], ["La", 0.2923, 0.7862, 0.4714], ["N", 0.3147, 0.4972, 0.2507], ["O", 0.439, 0.3045, 0.5014], ["O", 0.1332, 0.4665, 0.7073], ["La", 0.7334, 0.3813, 0.6343], ["La", 0.9468, 0.5737, 0.5298], ["O", 0.5382, 0.0782, 0.712], ["La", 0.7087, 0.0363, 0.4207], ["La", 0.982, 0.7564, 0.7994], ["O", 0.0329, 0.5825, 0.7909], ["O", 0.6101, 0.3895, 0.7102], ["O", 0.0998, 0.8156, 0.5132], ["La", 0.3098, 0.4047, 0.8727], ["O", 0.6377, 0.8933, 0.817], ["O", 0.4139, 0.4747, 0.3448], ["O", 0.2456, 0.1919, 0.6877], ["O", 0.5336, 0.7745, 0.2479], ["O", 0.4935, 0.0193, 0.84], ["O", 0.8043, 0.5832, 0.6009], ["N", 0.3698, 0.6289, 0.8956], ["O", 0.0919, 0.078, 0.5015], ["O", 0.8852, 0.8765, 0.6075], ["O", 0.9216, 0.1251, 0.8324], ["O", 0.224, 0.1917, 0.3962], ["La", 0.5482, 0.9945, 0.262], ["La", 0.2147, 0.9519, 0.2864], ["N", 0.8096, 0.7504, 0.7158], ["La", 0.6095, 0.7272, 0.8702], ["O", 0.6726, 0.1796, 0.6044], ["La", 0.9253, 0.8743, 0.5194], ["O", 0.0875, 0.6562, 0.6298], ["La", 0.2992, 0.6893, 0.292], ["La", 0.2901, 0.04, 0.8522], ["O", 0.1058, 0.8272, 0.7282], ["O", 0.8503, 0.4427, 0.3253], ["N", 0.2576, 0.6542, 0.3988], ["O", 0.6946, 0.9619, 0.5975], ["La", 0.6484, 0.5706, 0.7583], ["H", 0.5202, 0.7568, 0.2123], ["H", 0.2192, 0.4419, 0.2449], ["H", 0.0265, 0.2382, 0.2298], ["H", 0.3457, 0.5219, 0.2146], ["H", 0.9406, 0.4243, 0.885], ["H", 0.0307, 0.3693, 0.9005], ["H", 0.3799, 0.6901, 0.9241], ["H", 0.4639, 0.9431, 0.8596]]}, "definitions": "The barrier for holes is the channel's valence edge less the insulator's, and that for electrons is the insulator's conduction edge less the channel's. By our own rule, the glass's valence edge passes over one filled level for every 20 anions, which in oxides usually puts it 0.2 to 0.7 eV under the highest, and with nitrogen can put it further. Its conduction edge passes over up to as many empty levels that are spread over fewer than ten atoms.", "notes_on_the_results": {"why_null": "Most of this design's stacks have no gap, so charge can cross their interfaces and pin the line-up. The mean barriers are left null, as are those of each stack with no gap."}, "run_times": ["r²SCAN and HSE06 on the channel in our DFT code, 2 runs (3 to 12 atoms): 17 to 235 s each on 16 vCPUs (AMD EPYC, Intel Xeon).", "melt, quench and vibrations of the glass with PET-MAD, 6 runs (92 atoms): 1,346 to 2,414 s each on 4 vCPUs (AMD EPYC).", "r²SCAN relaxation of the glass in our DFT code, 6 runs (92 atoms): 142 to 926 s each on 16 vCPUs (AMD EPYC, Intel Xeon).", "levels of the glass in our DFT code, once with HSE06 and twice with dielectric-dependent PBE0, 6 runs (92 atoms): 283 to 610 s each on 16 vCPUs (AMD EPYC, Intel Xeon).", "melt and quench of the film with PET-MAD, 16 runs (137 atoms): 1,112 to 4,088 s each on 4 vCPUs (AMD EPYC, Intel Xeon).", "relaxation of the sheet on the film with PET-MAD and D3, 16 runs (173 atoms): 159 to 730 s each on 4 vCPUs (AMD EPYC).", "r²SCAN+rVV10 relaxation of the stack in our DFT code, 16 runs (173 atoms): 170 to 827 s each on 16 vCPUs (AMD EPYC, Intel Xeon)."]}